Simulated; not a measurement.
{"formula": "Sr7TeI12", "space_group": "R-3", "property": "electric field gradients and quadrupole couplings", "method": {"name": "r²SCAN+rVV10", "program": "dft", "known_error": "In our tests on 74 crystals, 83 quadrupole couplings of various elements lay typically 10% from the measured ones, and within 25% four times in five, though small ones can be far off."}, "notes": ["The gradients are for atoms at rest. Vzz is the tensor's principal value of largest size. A coupling is the size of eQVzz/h, for the isotope's tabulated quadrupole moment Q (Stone, IAEA, INDC(NDS)-0833, 2021). A site's number counts its element's sites in the structure's order.", "Spin–orbit coupling is left out, which can move the gradients at and beside Te and I. In our tests it moved some heavy elements' by next to nothing, and Bi's in Bi₂Se₃ by over half.", "The remaining notes are on the crystal's structure and ground state.", "The gap of a halide in r²SCAN+rVV10 is typically 25 to 35% too narrow, by our tests.", "With spin–orbit coupling a gap in r²SCAN+rVV10 is usually too narrow, so it needn't be nearer the real one than the gap without."], "caution": "The crystal's structure or ground state is in some doubt; see the notes after the results.", "structure": {"cell": {"a": 16.708, "c": 11.486}, "sites": [["Sr", "3a", 0, 0, 0], ["Sr", "18f", 0.0477, 0.181, 0.3306], ["Te", "3b", 0, 0, 0.5], ["I", "18f", 0.0276, 0.5888, 0.1631], ["I", "18f", 0.0477, 0.1775, 0.833]], "relaxed_in": "r²SCAN+rVV10", "starting_structure": "a calculated one from the Alexandria database"}, "values": {"sites": {"Sr1": {"Vzz_1e21_V_per_m2": -0.34, "asymmetry": 0.0, "isotope": "87Sr", "quadrupole_coupling_size_MHz": 2.49, "highest_NQR_line_MHz": 0.415}, "Sr2": {"Vzz_1e21_V_per_m2": -0.72, "asymmetry": 0.5, "isotope": "87Sr", "quadrupole_coupling_size_MHz": 5.3, "highest_NQR_line_MHz": 0.865}, "Te": {"Vzz_1e21_V_per_m2": 0.4, "asymmetry": 0.0}, "I1": {"Vzz_1e21_V_per_m2": -14.5, "asymmetry": 0.73, "Vzz_axis": "at 89° to its shortest bond (to Sr)", "isotope": "127I", "quadrupole_coupling_size_MHz": 242, "highest_NQR_line_MHz": 66.9}, "I2": {"Vzz_1e21_V_per_m2": 0.6, "asymmetry": 0.75, "Vzz_axis": "at 76° to its shortest bond (to Sr)", "isotope": "127I", "quadrupole_coupling_size_MHz": 9.9, "highest_NQR_line_MHz": 2.73}}}, "ground_state": {"method": "r²SCAN+rVV10", "program": "dft", "energy_above_hull_meV_per_atom": 37, "magnetic_order": "none"}, "notes_on_the_results": {"notes": ["By Löwdin's projections, I1's p orbital along the axis of Vzz holds 1.85 electrons, and the two across it 1.76 each on average; I2's p orbital along the axis of Vzz holds 1.79 electrons, and the two across it 1.78 each on average. These counts move charge from anions to cations, so they compare only between sites with like neighbours, and to about 0.03 electron. In our tests an imbalance of under 0.2 electron followed the gradient poorly.", "The remaining notes are on the crystal's structure and ground state.", "The ground state's band edges weren't searched for again with spin–orbit coupling, so its gap with that may be too wide."]}, "run_times": {"this_property": ["r²SCAN+rVV10 single point with electric field gradients (20 atoms, 54 k-points): 21 s on 16 vCPUs (Intel Xeon).", "r²SCAN+rVV10 single point (20 atoms, 54 k-points): 35 s on 16 vCPUs (Intel Xeon).", "Together these used 15 vCPU-minutes."]}}